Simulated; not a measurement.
{"formula": "Fe2CoNi3", "space_group": "Cmmm", "property": "optical response and colour of a metal", "method": {"name": "r²SCAN", "program": "dft", "known_error": "In our tests on 21 metals, its reflectance near 633 nm missed the measured one by 4 percentage points in the median, but by 19 to 28 in copper, TiN and AuAl₂, and in an earlier test by 38 in VN."}, "notes": ["The spectrum is that of independent particles, without local fields or spin–orbit coupling. The free electrons' damping isn't calculated, but taken as 0.1 eV. The transitions between bands are smeared by 0.1 eV, and their lifetimes, which would smooth peaks and dips, are left out.", "A reflectance is a flat surface's at normal incidence, and the colour is that of its mirror reflection in daylight. They and ε are means over polarisations. The film is free-standing and has that mean ε, and the sunlight is AM1.5G. The sphere is far smaller than the wavelength, and a value for a range is a mean over photon energy.", "These are the figures of the magnetic order that is given, and can change much with that order. The plasma energy and colour can be far off if the moments are false.", "The lowest plasmon is taken as the first energy at which ε₁ rises through zero with an ε₂ under 2, or under 5 if that zero is sharp. The strongest peak of energy loss can lie far higher. Over 8 eV ε₁ often grazes zero, so the plasmon can be many eV wide, and another zero could have counted. Its energy hasn't been tested against measurement.", "The remaining notes are on the crystal's structure and ground state.", "r²SCAN puts the magnetic metals Cr, Fe and Co too low in energy beside many of their compounds, so one that has been made can seem unstable, most of all where that element is among its competing phases.", "r²SCAN can give a metal moments that are too large, or that the real one lacks, and can choose the wrong order."], "structure": {"cell": {"a": 3.5, "b": 10.615, "c": 3.556}, "sites": [["Fe", "4i", 0, 0.3384, 0], ["Co", "2a", 0, 0, 0], ["Ni", "2c", 0.5, 0, 0.5], ["Ni", "4j", 0, 0.166, 0.5]], "relaxed_in": "r²SCAN", "starting_structure": "a calculated one from the Alexandria database"}, "values": {"unscreened_plasma_energy_of_free_electrons_eV": 6.72, "least_unscreened_plasma_energy_over_polarisations_eV": 6.57, "polarisation_of_plasmon_and_onset": "none, as they are those of the mean ε", "lowest_plasmon_eV": 11.7, "interband_onset_eV": null, "reflectance_percent": {"450 nm": 61, "550 nm": 64, "633 nm": 62, "650 nm": 62}, "permittivity_at_633_nm": {"ε1": -3.6, "ε2": 31}, "interband_ε2": {"0.5 eV": 20, "0.75 eV": 22, "1 eV": 20, "1.25 eV": 22, "1.5 eV": 26, "2 eV": 30, "3 eV": 18, "5 eV": 4.7}, "plasmonic_quality_−ε1/ε2_at_633_nm": 0.12, "colour_CIELAB": {"L*": 84, "a*": -1, "b*": 2, "C*": 2}, "sunlight_absorbed_by_an_opaque_piece_percent": 34, "daylight_through_a_10_nm_film_percent": 16, "width_of_hyperbolic_range_eV": 0.0, "absorption_of_a_small_sphere_in_water_um2_per_um3": {"400 to 700 nm": 12, "700 to 1350 nm": 5.0}, "mean_interband_ε2_from_800_to_2500_nm": 22}, "ground_state": {"method": "r²SCAN", "program": "dft", "energy_above_hull_meV_per_atom": 53, "magnetic_order": "ferromagnetic"}, "notes_on_the_results": {"notes": ["The free electrons' plasma energy is 6.72 eV (6.8 along a, 6.6 along b and 6.8 along c). The mean ε₁ first rises through zero at 1.51 eV, but with an ε₂ of 27 that is too damped to count as a plasmon. The lowest zero that is sharp, or has little loss, is the plasmon at 11.70 eV.", "Up to 8 eV, the mean ε₂ of the transitions between bands has local peaks of 30 at 1.9 eV and 4.8 at 7.1 eV. It is already over 1 at 0.3 eV, the lowest energy that is looked at, so no onset is given. A clear window, in which it stays under 1 just above the plasmon, is looked for only where the plasmon lies under 5 eV.", "At 633 nm, depending on the polarisation, it reflects 64% along a, 62% along b and 60% along c, a contrast of 4 points.", "The absorption of a small sphere of it in water has no strong, clear peak between 0.5 and 5 eV, but rises to 114 μm² per μm³ by 5 eV. The sphere's plasmon needs ε₁ near −3.5 and a small ε₂.", "From 1.36 eV to 1.91 eV, ε₁ is negative for one polarisation and positive for another, and that is the widest of several such stretches. But to count as hyperbolic it has to be larger in size than ε₂ in both, and no such range is 0.05 eV wide. Within that stretch it comes nearest at 1.46 eV, where ε is −2.3 + 25i along a, −2.9 + 29i along b and 2.5 + 25i along c."]}, "run_times": {"this_property": ["r²SCAN single point with independent-particle optics (6 atoms, 1,344 k-points, 672-point k-mesh for the optics, 111 bands, k·p interpolation between the k-points, spin-polarised): 4.9 min on 4 vCPUs (AMD EPYC)."]}}